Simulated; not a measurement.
{"formula": "Lu2TiO5", "space_group": "Pnma", "property": "lattice thermal conductivity", "of": {"temperature_K": 600}, "method": {"name": "the phonons' Boltzmann equation with three-phonon, four-phonon and isotope scattering, and wave-like tunnelling between branches, on forces from r²SCAN", "program": "The DFT code, phono3py 4.13 and FourPhonon 1.3, with our own scripts for the force constants", "known_error": "In our test of r²SCAN near 300 K on 7 crystals with such strongly damped phonons, it was typically a factor of 1.4 from the measured value, and mostly too low."}, "notes": ["The crystal is taken as perfectly ordered, and any mixing of its elements on one kind of site, as in a solid solution, would usually lower the conductivity, and greatly if their masses differ widely.", "The conductivity is a mean over directions, for the perfect lattice as it is at 0 K, whether or not that survives to this temperature.", "The force constants were fitted to the forces in 46 randomly displaced supercells, with Born charges found by perturbation theory with r²SCAN.", "The strongest bonds set the cubic forces' share, which says little of a loosely held atom.", "The carriers' medians are weighted by the heat that each mode carries, and that of the free path needn't be the product of the other two. These medians follow whichever modes still carry the heat, so more scattering can raise them.", "Branches are counted from the lowest at each wavevector.", "The phonons' mesh has 165 wavevectors, and a listed mode's share of the heat is that of all its equivalent wavevectors together. The modes nearest Γ also stand for the longer waves that the mesh misses, so their shares, and those of the lowest frequencies, depend on the mesh.", "Tunnelling between branches is in the conductivity, and is left out of the shares of the heat and of the medians.", "The grains' walls are taken to scatter every phonon. The values by axis within one grain have the bulk crystal's tunnelling.", "An element's sites are numbered in the order in which the structure lists them.", "Wavevectors q are in the reciprocal axes of the conventional cell.", "The remaining notes are on the crystal's structure and ground state.", "In a wide-gap oxide of Ti, V, Nb, Ta, Mo or W, the gap in r²SCAN is typically 0 to 15% below the measured edge of absorption, by our tests."], "caution": "Some of these results are doubtful; see the notes after them.", "values": {"conductivity_W_per_m_K": 3.7, "conductivity_by_axis_W_per_m_K": {"a": 2.9, "b": 4.8, "c": 3.4}, "isotopically_pure_conductivity_W_per_m_K": 3.7, "conductivity_in_100_nm_grains_W_per_m_K": 2.8, "conductivity_by_axis_within_one_100_nm_grain_W_per_m_K": {"a": 2.2, "b": 3.7, "c": 2.5}, "frequency_below_which_heat_is_carried_in_100_nm_grains_cm-1": {"50%": 63, "90%": 354}, "percent_of_heat_by_the_lowest_three_branches_in_100_nm_grains": 52, "lattice_thermal_diffusivity_mm2_per_s": 1.2, "isochoric_heat_capacity_MJ_per_m3_K": 3.01, "heat_carriers": {"median_free_path_nm": 30, "median_speed_km_per_s": 2.8, "median_lifetime_ps": 9.9, "percent_of_heat_capacity_that_carries_half_the_heat": 0.48}, "frequency_below_which_heat_is_carried_cm-1": {"50%": 55, "90%": 226}, "percent_of_heat_by_frequency_cm-1": {"0 to 50": 47, "50 to 100": 35, "100 to 150": 5, "150 to 200": 2, "200 to 250": 1, "250 to 300": 1, "300 to 350": 1, "350 to 400": 1, "400 to 450": 1, "over 450": 5}, "percent_of_heat_by_branch": {"1": 19, "2": 32, "3": 12, "4": 8, "5": 5, "6": 2, "7 to 96": 22}, "modes_that_carry_the_most_heat": [{"branch": 2, "at": "q = (0, 1/11, 0)", "equivalent_wavevectors": 2, "frequency_cm-1": 31, "speed_km_per_s": 3.6, "lifetime_ps": 61, "percent_of_heat": 6.0}, {"branch": 2, "at": "q = (0, 0, 1/3)", "equivalent_wavevectors": 2, "frequency_cm-1": 36, "speed_km_per_s": 3.4, "lifetime_ps": 46, "percent_of_heat": 5.1}, {"branch": 3, "at": "q = (1/5, 0, 0)", "equivalent_wavevectors": 2, "frequency_cm-1": 35, "speed_km_per_s": 5.1, "lifetime_ps": 30, "percent_of_heat": 4.2}, {"branch": 2, "at": "q = (1/5, 1/11, 0)", "equivalent_wavevectors": 4, "frequency_cm-1": 36, "speed_km_per_s": 3.3, "lifetime_ps": 28, "percent_of_heat": 3.8}, {"branch": 2, "at": "q = (1/5, 0, 1/3)", "equivalent_wavevectors": 4, "frequency_cm-1": 41, "speed_km_per_s": 3.1, "lifetime_ps": 25, "percent_of_heat": 3.7}, {"branch": 1, "at": "q = (1/5, 0, 1/3)", "equivalent_wavevectors": 4, "frequency_cm-1": 34, "speed_km_per_s": 2.7, "lifetime_ps": 24, "percent_of_heat": 2.7}, {"branch": 1, "at": "q = (1/5, 1/11, 0)", "equivalent_wavevectors": 4, "frequency_cm-1": 33, "speed_km_per_s": 2.9, "lifetime_ps": 23, "percent_of_heat": 2.4}, {"branch": 4, "at": "q = (0, 0, 1/3)", "equivalent_wavevectors": 2, "frequency_cm-1": 55, "speed_km_per_s": 4.8, "lifetime_ps": 9.9, "percent_of_heat": 2.3}], "heat_capacity_weighted_anharmonic_linewidth_percent_of_frequency": 5.0, "cubic_forces_at_classical_thermal_displacements_percent_of_harmonic": 20, "four_phonon_percent_of_heat_carrying_phonons_scattering": 7, "tunnelling_percent_of_conductivity": 21}, "structure": {"cell": {"a": 10.167, "b": 3.612, "c": 11.136}, "sites": [["Lu", "4c", 0.1203, 0.25, 0.2249], ["Lu", "4c", 0.1354, 0.25, 0.556], ["Ti", "4c", 0.1692, 0.25, 0.883], ["O", "4c", 0.2246, 0.25, 0.0458], ["O", "4c", 0.2504, 0.25, 0.7295], ["O", "4c", 0.2635, 0.25, 0.3856], ["O", "4c", 0.4947, 0.25, 0.106], ["O", "4c", 0.4991, 0.25, 0.6523]], "relaxed_in": "r²SCAN", "starting_structure": "a calculated one from the Materials Project"}, "ground_state": {"method": "r²SCAN", "program": "dft", "energy_above_hull_meV_per_atom": 0, "magnetic_order": "none"}, "notes_on_the_results": {"notes": ["The conductivity would be 6% higher without four-phonon scattering, and unchanged in the relaxation-time approximation.", "Our own correction for the longest sound waves, which phono3py's mesh samples poorly, gives 16% of the conductivity.", "Tunnelling isn't calculated again for the mean values without four-phonon scattering, with one isotope of each element and in grains, but is held at 0.77 W/(m K).", "By the fitted force constants, the lowest optical mode at Γ is 72 cm⁻¹, moving the atoms mostly along a, with 72% of its kinetic energy on Lu (65% on Lu1), 16% on O and 12% on Ti; and the lowest mode of the waves that double the cell, at q = (0, 0, 1/2), is 40 cm⁻¹, moving the atoms mostly along a, with 75% of its kinetic energy on Lu (38% on Lu1 and 37% on Lu2) and 16% on O. Under 40 cm⁻¹ the fit can be off by tens of cm⁻¹, and can hide a weak instability.", "At 600 K its phonons are strongly damped. Heat then also shifts their frequencies, which is left out, and can change the value by a third or more.", "A separate calculation of its harmonic spectrum, by frozen waves, found no imaginary mode at its own wavevectors.", "The remaining notes are on the crystal's structure and ground state.", "Learned potentials relaxed some other structures of this formula and put them higher, and DFT didn't calculate them, so one may still be lower."]}, "run_times": {"this_property": ["Drawing of randomly displaced supercells: 4 s on 4 vCPUs (AMD EPYC).", "r²SCAN single point, 50 runs: from 16 s (128 atoms, 2 k-points) to 2.1 min (160 atoms, 2×2×2 k-mesh) on 16 vCPUs (AMD EPYC), summing to 31 min.", "r²SCAN DFPT permittivity and Born charges with their ground state (32 atoms, 24 k-points, further k-points of its own for the field's response): 38 s on 16 vCPUs (AMD EPYC).", "phono3py and FourPhonon, phonon Boltzmann transport with three-phonon scattering and randomly sampled four-phonon processes, after a fit of force constants to given forces (32 atoms, 165 three-phonon q-points): 6.6 min on 16 vCPUs (Intel Xeon).", "Together these used 10 vCPU-hours."]}}